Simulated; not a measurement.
{"formula": "La4Ir2F", "space_group": "Fd-3m", "property": "relaxed structure and formation energy", "method": {"name": "r²SCAN", "program": "our DFT code", "known_error": "On alloys and other crystals with few anions or none in our tests, it missed measured formation enthalpies by 0.05 eV per atom and volumes by 1.5% on average. Its competing phases and elements may have used any of our builds. Put on one zero, their energies agreed within 0.13 meV per atom in nine of ten, but about one magnetic run in fifty ended in another state."}, "notes": ["A learned potential took the relaxation's first steps, and DFT finished it. No distortion of lower symmetry was looked for, except any that an order of spins or orbitals brings, so the crystal may be unstable against one.", "The values with spin–orbit coupling rest on a further run, with no atom moved and the spins started along c. All the others leave it out. In our tests on six compounds, our DFT code and VASP differed by 0.01 eV per atom on average in the coupling's effect on the formation energy.", "The hull is built from a list of measured and predicted phases of these elements, in the same method. Most of those were relaxed by a learned potential and then loosely by DFT, which in a few left the potential's cell as it was.", "In our tests the cohesive energies of 22 transition metals missed by 0.4 eV per atom on average, and a compound carries its elements' errors in proportion.", "The states at the Fermi level are averaged over about 0.1 eV.", "The formation energy is relative to double hcp La, fcc Ir and F₂ molecules.", "Our list of phases has no other structure of this formula, so none was compared."], "caution": "Some of these results are doubtful; see the notes after them.", "values": {"formation_energy_eV_per_atom": -1.405, "energy_above_hull_meV_per_atom": 24, "cohesive_energy_eV_per_atom": 5.81, "band_gap_eV": 0.0, "states_at_fermi_level_per_eV_per_atom": 0.64, "unenhanced_sommerfeld_coefficient_mJ_per_K2_per_mol_of_atoms": 1.51, "density_g_per_cm3": 7.87, "volume_Å3_per_atom": 28.92, "magnetic_order": "ferromagnetic", "kind_of_order_is_decided_in_this_method": false, "net_moment_μB_per_formula_unit": 0.77, "formation_energy_with_spin_orbit_eV_per_atom": -1.38, "band_gap_with_spin_orbit_eV": 0.0, "states_at_fermi_level_with_spin_orbit_per_eV_per_atom": 0.73, "dimensions_of_bonding": 3, "is_polar": false, "nearest_neighbours_Å": {"La–F": 2.64, "La–Ir": 2.88}, "neighbours": {"La": "1 F at 2.64 Å and 3 Ir at 2.88 Å", "Ir": "6 La at 2.88 Å [octahedron]", "F": "4 La at 2.64 Å [FLa₄ tetrahedron]"}, "shortest_distances_of_other_pairs_Å": {"La–La": 3.99}, "lowest_mixture_of_other_formulas": [{"formula": "La2Ir", "space_group": "Pnma", "share_of_atoms": 0.429, "formation_energy_eV_per_atom": -0.685, "structure_is_from": "Alexandria"}, {"formula": "La5Ir3", "space_group": "P4/ncc", "share_of_atoms": 0.381, "formation_energy_eV_per_atom": -0.729, "structure_is_from": "the Materials Project"}, {"formula": "LaF3", "space_group": "P-3c1", "share_of_atoms": 0.191, "formation_energy_eV_per_atom": -4.508, "structure_is_from": "the Materials Project"}], "energy_above_that_mixture_meV_per_atom": 24}, "structure": {"origin_choice": 2, "cell": {"a": 11.743}, "sites": [["La", "32e", 0.2452, 0.2452, 0.2452], ["Ir", "16c", 0, 0, 0], ["F", "8b", 0.375, 0.375, 0.375]], "relaxed_in": "r²SCAN", "before_relaxation": {"source": "a calculated one from the Alexandria database", "space_group": "Fd-3m", "origin_choice": 2, "cell": {"a": 11.81}, "sites": [["La", "32e", 0.2441, 0.2441, 0.2441], ["Ir", "16c", 0, 0, 0], ["F", "8b", 0.375, 0.375, 0.375]]}}, "notes_on_the_results": {"notes": ["The magnetic order is undecided, since a rougher run with opposed spins, which are slight within the atomic spheres, ended near or below parallel spins and wasn't followed up. DFT often gives a metal weak moments that the real one lacks, so this one's may not be real."]}, "run_times": {"relaxation_and_ground_state": ["The learned potential PET-MAD, first guess at the structure, which DFT may not use (14 atoms): 9 s on 4 vCPUs (AMD EPYC).", "Our DFT code, r²SCAN single point, 9 runs (14 atoms): from 11 s (5×5×5 k-mesh, light settings) to 96 s (5×5×5 k-mesh, spin-polarised, light settings) on 4 vCPUs (AMD EPYC), summing to 5.8 min.", "Our DFT code, r²SCAN single point, 3 runs (spin-polarised, light settings): from 27 s (28 atoms, 64 k-points) to 44 s (14 atoms, 5×5×5 k-mesh) on 16 vCPUs (AMD EPYC), summing to 98 s.", "Our DFT code, r²SCAN relaxation, 2 runs (14 atoms, 5×5×5 k-mesh): 11 s (5 steps) and 18 s (spin-polarised, 4 steps) on 16 vCPUs (AMD EPYC).", "Our DFT code, r²SCAN single point with band energies (14 atoms, 6×6×6 k-mesh, bands at 29 k-points, spin-polarised): 27 s on 16 vCPUs (AMD EPYC).", "Our DFT code, r²SCAN single point with density of states, 2 runs (14 atoms, 4×4×4 k-mesh, 8×8×8 k-mesh for the density of states, spin-polarised): 20 to 22 s each on 16 vCPUs (AMD EPYC).", "Our DFT code, r²SCAN+SOC single point with density of states (14 atoms, 4×4×4 k-mesh, 8×8×8 k-mesh for the density of states): 88 s on 16 vCPUs (AMD EPYC).", "Together these used 1.7 vCPU-hours."]}}